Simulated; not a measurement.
{"material": "amorphous SiO₂/largely crystalline HfO₂ with an oxide layer of 50% Ba and 50% In", "family": "dipole layers between amorphous silica and largely crystalline hafnia", "design": {"dopant": "In", "codopant": "Ba", "share": 50}, "added_cations_1e14_per_cm2": {"Ba": 3.63, "In": 3.63}, "method": "Learned potentials made this structure. NEP89 quenched the two films, and PET-MAD relaxed them, and then, with every mass set to 25 u, melted the middle of the stack at 5000 K, held it at 3200 K for 4.5 ps, cooled it to 1400 K in 9 ps and then to 100 K, and relaxed it. r²SCAN at 500 eV (PAW, Γ point, dipole correction) then relaxed it for up to 12 steps, towards 0.12 eV/Å. Atoms tagged 0 stayed where the potentials put them, and those tagged 2 moved as one body. The undoped stacks' and crystalline oxides' values were calculated beforehand in the DFT code, with the same PAW files. A threshold shift is the vacuum step of a blank, which is the same stack with a layer of HfO₂, less this stack's.", "check_against_measurements": "This method missed its check: for six elements, differences between mean shifts were 0.32 V off, where 0.25 was allowed and predicting no change gives 0.44. That supports a large change's direction, and not its size. The other quantities are unchecked. No measured shift was compared for Ba. No measured shift was compared for In.", "limits": "There is no silicon channel, gate metal or fixed charge, and the layer was put at the interface by hand. The potentials have no explicit long-range electrostatics. PET-MAD's energies favour large dipoles more than r²SCAN's do, so it probably exaggerates differences between layers. The slab's free faces can set its gap. The melt's height is fixed by an assumed volume for each oxide, which the added thickness mostly repeats.", "note": "This is one small glass. Its step scatters from glass to glass by 0.6 to 1.2 V, depending on the layer, so only the mean of many is a prediction. A state's shares are as the DFT code divides it among the atoms, and another division would give other shares.", "zero_of_the_shifts": "The blank only adds HfO₂ to HfO₂, which should shift nothing, yet its vacuum step lies 0.26 ± 0.05 V from that of the stack with no layer, for an unknown cause. So the zero of these shifts is unsure by about that much, and those from the blank were mostly more negative than the measured ones.", "threshold_shift_of_all_cells_V": {"mean": -0.942, "standard_error": 0.076, "cells": 127, "mean_from_the_stack_with_no_layer": -0.672}, "r2SCAN": {"vacuum_step_hafnia_less_silica_eV": -2.008, "slab_gap_eV": 3.32, "highest_filled_state_shares": {"O": 0.94, "Si": 0.02, "Hf": 0.0, "Ba": 0.01, "In": 0.02}, "lowest_empty_state_shares": {"O": 0.57, "Si": 0.01, "Hf": 0.1, "Ba": 0.03, "In": 0.29}, "threshold_shift_V": 0.718, "largest_force_left_eV_per_angstrom": 0.073, "dopants": {"Ba": {"effective_coordination_number": 5.46, "oxygen_bond_angstrom": 2.699, "share_of_its_oxygens_on_Si": 0.42, "share_of_its_oxygens_on_Hf": 0.42}, "In": {"effective_coordination_number": 5.0, "oxygen_bond_angstrom": 2.144, "share_of_its_oxygens_on_Si": 0.07, "share_of_its_oxygens_on_Hf": 0.73}}, "Si_O_Si_bridges": 47, "oxygens_on_one_Si": 3, "O_O_bonds": 0}, "structure_from_the_learned_potentials": {"cell_angstrom": [10.5, 10.5, 29.0], "elements": "O Si O Si O O O Si Si Si Si O O O O O O O Si O O O O O O O O Si Si O O O Si Si Si Si O O O O O Si O Si Si O O Si O O O Si Si Si O O Si O O O O O O O O O O Si Si O O Si O O O Hf Hf O O O O Hf Hf O O Hf O O O Hf Hf O Hf O O O O O O Hf Hf Hf O Hf Hf O O O O O O O O O Hf Hf Hf O O O O Hf Hf O O O Hf O O Hf O Hf Hf O Hf O O O O Hf O O O O O Ba O Ba O O O O O O Ba O In In In Ba O In", "tags": "000111001000100001110011001000101100001100001110000111111100111110111110122111221122221221111121112222111211111111122221222222111121212122122222111111111111111111", "positions_angstrom": [[5.39, 8.342, 5.676], [2.246, 3.444, 5.76], [2.34, 6.485, 7.744], [2.514, 8.873, 11.332], [9.104, 5.36, 10.473], [5.974, 7.118, 12.84], [1.194, 2.421, 5.042], [0.856, 8.887, 6.258], [7.86, 4.479, 9.917], [4.861, 2.137, 6.374], [2.404, 6.354, 6.115], [0.125, 1.775, 7.367], [9.869, 9.275, 10.045], [1.341, 10.381, 5.821], [5.27, 7.155, 7.991], [6.27, 3.005, 6.386], [5.158, 4.375, 8.234], [2.97, 3.723, 9.781], [1.688, 1.222, 10.961], [3.405, 5.868, 18.142], [3.773, 2.955, 5.467], [7.704, 4.504, 8.27], [3.162, 9.195, 18.05], [4.114, 4.719, 11.775], [3.962, 6.274, 5.746], [1.108, 8.76, 7.856], [2.49, 8.0, 9.976], [6.443, 4.4, 7.239], [5.823, 9.786, 6.289], [7.312, 9.922, 5.701], [7.611, 10.45, 10.348], [1.628, 7.661, 5.52], [5.516, 4.083, 11.349], [7.865, 2.84, 12.354], [0.986, 2.712, 8.347], [5.941, 8.342, 8.847], [6.418, 5.698, 6.247], [5.719, 9.681, 7.918], [1.026, 8.702, 12.041], [10.332, 6.22, 14.952], [4.353, 1.982, 7.925], [0.433, 1.247, 5.864], [5.031, 0.62, 5.816], [8.786, 10.09, 6.253], [10.264, 9.629, 11.583], [8.886, 9.488, 12.457], [5.352, 8.33, 10.34], [1.553, 7.498, 8.757], [9.752, 8.802, 5.99], [9.444, 0.815, 5.402], [1.853, 4.984, 5.425], [2.56, 4.123, 11.593], [0.14, 5.206, 9.966], [5.342, 8.258, 11.972], [0.31, 0.675, 11.707], [2.218, 4.388, 13.273], [7.523, 10.324, 11.962], [5.28, 2.826, 10.326], [0.121, 3.906, 8.994], [8.699, 10.322, 7.869], [7.578, 8.221, 8.99], [6.519, 5.131, 10.581], [6.397, 3.574, 12.633], [0.307, 6.644, 9.261], [1.405, 1.602, 9.448], [2.088, 3.343, 7.359], [1.266, 5.036, 11.094], [8.464, 9.562, 9.263], [4.319, 3.214, 9.039], [8.117, 3.053, 10.734], [7.663, 1.247, 12.695], [5.295, 6.881, 6.39], [3.601, 2.691, 17.769], [7.736, 0.541, 23.954], [7.408, 9.291, 22.14], [4.74, 5.77, 19.853], [5.131, 2.324, 16.415], [0.823, 7.506, 20.297], [10.176, 0.546, 23.903], [4.879, 9.297, 21.944], [5.98, 7.508, 20.198], [2.134, 4.071, 18.353], [1.045, 4.041, 22.429], [2.485, 4.04, 23.956], [4.926, 7.546, 23.902], [8.881, 5.791, 23.529], [6.02, 5.466, 18.29], [7.736, 4.041, 23.958], [2.158, 2.291, 22.142], [10.137, 2.417, 19.872], [7.067, 0.49, 18.407], [3.49, 4.049, 19.978], [7.492, 4.013, 18.546], [6.017, 0.548, 20.238], [2.486, 0.54, 23.955], [8.502, 3.683, 16.782], [6.735, 0.918, 16.443], [0.458, 0.476, 20.149], [7.408, 2.292, 22.142], [3.63, 5.79, 23.53], [3.631, 9.29, 23.529], [6.295, 4.043, 22.431], [8.633, 5.872, 18.153], [9.908, 5.852, 19.852], [9.908, 9.108, 19.835], [2.158, 9.291, 22.141], [0.793, 5.864, 18.283], [3.476, 7.568, 20.073], [4.12, 1.134, 15.302], [6.054, 4.041, 20.345], [0.683, 9.038, 18.294], [0.845, 4.137, 20.248], [6.049, 2.441, 18.347], [1.498, 4.228, 16.329], [4.601, 2.368, 19.808], [1.044, 0.541, 22.43], [8.882, 2.292, 23.531], [10.176, 4.046, 23.9], [10.13, 2.298, 21.945], [5.804, 9.346, 18.209], [7.736, 7.541, 23.955], [1.046, 7.541, 22.427], [8.881, 9.291, 23.53], [2.485, 7.54, 23.953], [10.13, 9.3, 21.944], [10.129, 5.8, 21.944], [4.549, 9.353, 19.749], [8.446, 9.539, 18.513], [8.547, 1.829, 18.844], [2.124, 7.515, 18.624], [2.158, 5.79, 22.141], [1.734, 0.32, 18.146], [6.295, 7.541, 22.43], [3.446, 0.664, 19.658], [6.295, 0.54, 22.429], [8.753, 7.49, 20.091], [7.408, 5.79, 22.143], [10.177, 7.546, 23.9], [3.338, 6.926, 15.513], [3.631, 2.29, 23.531], [4.88, 2.297, 21.947], [4.926, 4.045, 23.902], [4.926, 0.543, 23.901], [4.879, 5.8, 21.946], [2.704, 10.458, 11.024], [9.036, 1.572, 15.446], [8.878, 3.382, 13.451], [2.03, 2.148, 14.534], [6.51, 7.275, 16.323], [3.726, 8.452, 12.326], [5.384, 4.078, 15.632], [2.246, 2.455, 11.834], [8.836, 4.099, 20.018], [6.144, 9.65, 12.458], [7.76, 5.837, 14.002], [1.02, 2.346, 18.439], [1.856, 5.756, 14.708], [7.223, 7.555, 18.353], [4.906, 5.904, 16.436], [4.868, 9.178, 15.423], [1.062, 0.613, 16.392], [10.002, 5.137, 16.622]]}, "structure_after_r2SCAN": {"cell_angstrom": [10.5, 10.5, 29.0], "elements": "O Si O Si O O O Si Si Si Si O O O O O O O Si O O O O O O O O Si Si O O O Si Si Si Si O O O O O Si O Si Si O O Si O O O Si Si Si O O Si O O O O O O O O O O Si Si O O Si O O O Hf Hf O O O O Hf Hf O O Hf O O O Hf Hf O Hf O O O O O O Hf Hf Hf O Hf Hf O O O O O O O O O Hf Hf Hf O O O O Hf Hf O O O Hf O O Hf O Hf Hf O Hf O O O O Hf O O O O O Ba O Ba O O O O O O Ba O In In In Ba O In", "tags": "000111001000100001110011001000101100001100001110000111111100111110111110122111221122221221111121112222111211111111122221222222111121212122122222111111111111111111", "positions_angstrom": [[5.39, 8.342, 5.676], [2.246, 3.444, 5.76], [2.34, 6.485, 7.744], [2.482, 8.88, 11.325], [9.109, 5.352, 10.472], [5.819, 7.017, 12.738], [1.194, 2.421, 5.042], [0.856, 8.887, 6.258], [7.874, 4.469, 9.906], [4.861, 2.137, 6.374], [2.404, 6.354, 6.115], [0.125, 1.775, 7.367], [9.859, 9.281, 10.046], [1.341, 10.381, 5.821], [5.27, 7.155, 7.991], [6.27, 3.005, 6.386], [5.158, 4.375, 8.234], [2.98, 3.739, 9.752], [1.698, 1.22, 10.918], [3.076, 5.739, 17.825], [3.773, 2.955, 5.467], [7.704, 4.504, 8.27], [2.826, 9.128, 17.711], [4.128, 4.717, 11.738], [3.962, 6.274, 5.746], [1.108, 8.76, 7.856], [2.468, 7.976, 9.995], [6.443, 4.4, 7.239], [5.823, 9.786, 6.289], [7.312, 9.922, 5.701], [7.581, 10.429, 10.328], [1.628, 7.661, 5.52], [5.525, 4.073, 11.327], [7.872, 2.802, 12.306], [0.986, 2.712, 8.347], [5.941, 8.342, 8.847], [6.418, 5.698, 6.247], [5.719, 9.681, 7.918], [1.005, 8.727, 12.056], [10.035, 6.204, 14.711], [4.353, 1.982, 7.925], [0.433, 1.247, 5.864], [5.031, 0.62, 5.816], [8.786, 10.09, 6.253], [10.252, 9.655, 11.575], [8.88, 9.535, 12.458], [5.303, 8.358, 10.312], [1.553, 7.498, 8.757], [9.752, 8.802, 5.99], [9.444, 0.815, 5.402], [1.853, 4.984, 5.425], [2.577, 4.136, 11.51], [0.137, 5.224, 9.939], [5.287, 8.234, 11.927], [0.314, 0.699, 11.684], [2.207, 4.396, 13.179], [7.486, 10.294, 11.934], [5.282, 2.812, 10.314], [0.121, 3.906, 8.994], [8.699, 10.322, 7.869], [7.575, 8.205, 8.996], [6.538, 5.117, 10.575], [6.418, 3.558, 12.602], [0.278, 6.659, 9.222], [1.426, 1.583, 9.408], [2.088, 3.343, 7.359], [1.296, 5.087, 11.031], [8.457, 9.552, 9.253], [4.329, 3.211, 9.028], [8.126, 3.028, 10.695], [7.555, 1.228, 12.646], [5.295, 6.881, 6.39], [3.292, 2.626, 17.441], [7.372, 0.445, 23.591], [7.044, 9.195, 21.778], [4.392, 5.677, 19.504], [4.805, 2.278, 16.05], [0.478, 7.413, 19.927], [9.813, 0.45, 23.54], [4.515, 9.202, 21.581], [5.63, 7.424, 19.856], [1.804, 3.97, 18.038], [0.681, 3.945, 22.066], [2.121, 3.944, 23.593], [4.562, 7.45, 23.54], [8.518, 5.695, 23.166], [5.694, 5.404, 17.957], [7.372, 3.945, 23.595], [1.794, 2.195, 21.778], [9.786, 2.316, 19.505], [6.704, 0.395, 18.067], [3.143, 3.951, 19.671], [7.14, 3.929, 18.172], [5.666, 0.463, 19.891], [2.122, 0.444, 23.592], [8.169, 3.57, 16.439], [6.352, 0.807, 16.109], [0.112, 0.37, 19.788], [7.044, 2.196, 21.779], [3.266, 5.694, 23.167], [3.267, 9.194, 23.166], [5.931, 3.947, 22.068], [8.304, 5.773, 17.783], [9.566, 5.754, 19.49], [9.571, 9.003, 19.468], [1.794, 9.195, 21.778], [0.461, 5.764, 17.944], [3.124, 7.475, 19.689], [3.747, 1.147, 14.943], [5.707, 3.943, 19.985], [0.335, 8.924, 17.926], [0.492, 4.039, 19.893], [5.724, 2.347, 17.996], [1.186, 4.157, 16.025], [4.266, 2.287, 19.45], [0.681, 0.445, 22.067], [8.518, 2.196, 23.168], [9.813, 3.95, 23.537], [9.767, 2.202, 21.582], [5.446, 9.261, 17.871], [7.372, 7.445, 23.592], [0.682, 7.445, 22.064], [8.517, 9.195, 23.167], [2.122, 7.444, 23.59], [9.766, 9.204, 21.581], [9.765, 5.704, 21.581], [4.189, 9.263, 19.404], [8.099, 9.449, 18.156], [8.237, 1.696, 18.445], [1.797, 7.415, 18.215], [1.794, 5.694, 21.778], [1.396, 0.209, 17.838], [5.931, 7.445, 22.066], [3.102, 0.585, 19.32], [5.931, 0.445, 22.066], [8.406, 7.392, 19.725], [7.044, 5.694, 21.78], [9.813, 7.45, 23.537], [2.915, 6.97, 15.422], [3.267, 2.194, 23.168], [4.516, 2.201, 21.584], [4.562, 3.949, 23.539], [4.563, 0.447, 23.538], [4.515, 5.704, 21.583], [2.692, 10.448, 10.981], [8.77, 1.33, 15.304], [8.923, 3.267, 13.399], [1.582, 2.154, 14.277], [6.174, 7.227, 16.005], [3.689, 8.488, 12.329], [5.118, 4.062, 15.357], [2.257, 2.466, 11.754], [8.49, 3.992, 19.635], [6.147, 9.569, 12.458], [7.496, 5.761, 13.956], [0.681, 2.248, 18.09], [1.541, 5.774, 14.468], [6.895, 7.469, 18.012], [4.562, 5.878, 16.11], [4.493, 9.185, 15.167], [0.742, 0.486, 16.089], [9.702, 4.983, 16.294]]}, "run_times": ["melt and quench of 2 cells with the learned potential PET-MAD, 64 runs (162 atoms): 2,210 to 11,181 s each on 4 vCPUs (AMD EPYC, Intel Xeon).", "r²SCAN relaxation, 127 runs (162 atoms): 112 to 1,257 s each on 16 vCPUs (AMD EPYC, Intel Xeon).", "HSE06 single point, 4 runs (162 atoms): 539 to 985 s each on 16 vCPUs (AMD EPYC, Intel Xeon)."]}